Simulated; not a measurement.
{"series": "Ions by the loss of H from GaH₃₋ₙFₙ, in the gas", "what_changes": "the number of H ligands that F replaces, n", "about": "These values are gathered from the members' own records, and the series may have further members that aren't given here. A pair of members is compared in the methods that have both. The methods disagree on it if two put it in opposite orders, each by more than any stated margin, and it's otherwise too close to tell if one is within that margin. Signs are counted likewise. A percentage is null where the mean size is within the margin. Agreement between methods doesn't show that they're right.", "quantities": [{"quantity": "the threshold at 0 K of dissociative attachment, with the electron on what is lost, in eV", "methods_and_checks": ["A threshold is the least energy that an electron has to bring for the parts at rest, with no barrier or resonance calculated, and a negative one means that the step gives out energy. Single points in PySCF, in a triple-zeta basis with diffuse functions (quadruple zeta for CCSD(T)), on ωB97X-D3(BJ) structures, with a shared spin–orbit shift and, unless the value is vertical, zero-point energy. A member may never have been made. Each ion has the lowest form that any start reached. Other isomers weren't searched for, and may lie lower. Thresholds of attachment aren't checked against measurements."], "members": [{"member": "e⁻ + GaH3 → GaH2 + H⁻", "ωB97M-V": 2.64, "PBE0-D3(BJ)": 2.69, "r²SCAN-D4": 2.63, "B2GP-PLYP-D3(BJ)": 2.85, "CCSD(T)": 2.72}, {"member": "e⁻ + GaH2F → GaHF + H⁻", "ωB97M-V": 2.55, "PBE0-D3(BJ)": 2.6, "r²SCAN-D4": 2.53, "B2GP-PLYP-D3(BJ)": 2.76, "CCSD(T)": 2.65}, {"member": "e⁻ + GaHF2 → GaF2 + H⁻", "ωB97M-V": 2.62, "PBE0-D3(BJ)": 2.66, "r²SCAN-D4": 2.6, "B2GP-PLYP-D3(BJ)": 2.82, "CCSD(T)": 2.74}], "agreement": {"margin": 0.05, "all methods": {"on_each_member's_sign": {"agree": 3, "disagree": 0}, "on_each_pair's_order": {"agree": 2, "disagree": 0, "too_close_to_tell": 1}}, "PBE0-D3(BJ) against ωB97M-V": {"on_each_member's_sign": {"agree": 3, "disagree": 0}, "on_each_pair's_order": {"agree": 2, "disagree": 0, "too_close_to_tell": 1}, "mean_difference": 0.0467, "mean_absolute_difference_as_percent_of_the_mean_size": 1.8, "mean_absolute_difference_in_changes_between_members_as_percent_of_their_mean_size": 11.1}, "r²SCAN-D4 against ωB97M-V": {"on_each_member's_sign": {"agree": 3, "disagree": 0}, "on_each_pair's_order": {"agree": 2, "disagree": 0, "too_close_to_tell": 1}, "mean_difference": -0.0167, "mean_absolute_difference_as_percent_of_the_mean_size": 0.6, "mean_absolute_difference_in_changes_between_members_as_percent_of_their_mean_size": 11.1}, "B2GP-PLYP-D3(BJ) against ωB97M-V": {"on_each_member's_sign": {"agree": 3, "disagree": 0}, "on_each_pair's_order": {"agree": 2, "disagree": 0, "too_close_to_tell": 1}, "mean_difference": 0.207, "mean_absolute_difference_as_percent_of_the_mean_size": 7.9, "mean_absolute_difference_in_changes_between_members_as_percent_of_their_mean_size": 11.1}, "CCSD(T) against ωB97M-V": {"on_each_member's_sign": {"agree": 3, "disagree": 0}, "on_each_pair's_order": {"agree": 2, "disagree": 0, "too_close_to_tell": 1}, "mean_difference": 0.1, "mean_absolute_difference_as_percent_of_the_mean_size": 3.8, "mean_absolute_difference_in_changes_between_members_as_percent_of_their_mean_size": 44.4}}}, {"quantity": "the threshold at 0 K of dissociative ionisation, in eV", "methods_and_checks": ["A threshold is the least energy that an electron has to bring for the parts at rest, with no barrier or resonance calculated, and a negative one means that the step gives out energy. Single points in PySCF, in a triple-zeta basis with diffuse functions (quadruple zeta for CCSD(T)), on ωB97X-D3(BJ) structures, with a shared spin–orbit shift and, unless the value is vertical, zero-point energy. A member may never have been made. Each ion has the lowest form that any start reached. Other isomers weren't searched for, and may lie lower. The check that follows covers only the members that are marked as within it. On 16 measured thresholds of dissociative ionisation (of halomethanes, three hydrides and three carbonyls), ωB97M-V is off by a mean of 0.25 eV (2.1%), which passes the limit of 3% that was set beforehand, as do its trends."], "members": [{"member": "e⁻ + GaH3 → GaH2⁺ + H + 2 e⁻", "ωB97M-V": 10.36, "PBE0-D3(BJ)": 10.32, "r²SCAN-D4": 10.47, "B2GP-PLYP-D3(BJ)": 10.31, "CCSD(T)": 10.44}, {"member": "e⁻ + GaH2F → GaHF⁺ + H + 2 e⁻", "ωB97M-V": 11.23, "PBE0-D3(BJ)": 11.17, "r²SCAN-D4": 11.29, "B2GP-PLYP-D3(BJ)": 11.18, "CCSD(T)": 11.3}, {"member": "e⁻ + GaHF2 → GaF2⁺ + H + 2 e⁻", "ωB97M-V": 12.64, "PBE0-D3(BJ)": 12.55, "r²SCAN-D4": 12.66, "B2GP-PLYP-D3(BJ)": 12.57, "CCSD(T)": 12.69}], "agreement": {"margin": 0.05, "all methods": {"on_each_member's_sign": {"agree": 3, "disagree": 0}, "on_each_pair's_order": {"agree": 3, "disagree": 0}}, "PBE0-D3(BJ) against ωB97M-V": {"on_each_member's_sign": {"agree": 3, "disagree": 0}, "on_each_pair's_order": {"agree": 3, "disagree": 0}, "mean_difference": -0.0633, "mean_absolute_difference_as_percent_of_the_mean_size": 0.6, "mean_absolute_difference_in_changes_between_members_as_percent_of_their_mean_size": 2.2}, "r²SCAN-D4 against ωB97M-V": {"on_each_member's_sign": {"agree": 3, "disagree": 0}, "on_each_pair's_order": {"agree": 3, "disagree": 0}, "mean_difference": 0.0633, "mean_absolute_difference_as_percent_of_the_mean_size": 0.6, "mean_absolute_difference_in_changes_between_members_as_percent_of_their_mean_size": 3.9}, "B2GP-PLYP-D3(BJ) against ωB97M-V": {"on_each_member's_sign": {"agree": 3, "disagree": 0}, "on_each_pair's_order": {"agree": 3, "disagree": 0}, "mean_difference": -0.0567, "mean_absolute_difference_as_percent_of_the_mean_size": 0.5, "mean_absolute_difference_in_changes_between_members_as_percent_of_their_mean_size": 0.9}, "CCSD(T) against ωB97M-V": {"on_each_member's_sign": {"agree": 3, "disagree": 0}, "on_each_pair's_order": {"agree": 3, "disagree": 0}, "mean_difference": 0.0667, "mean_absolute_difference_as_percent_of_the_mean_size": 0.6, "mean_absolute_difference_in_changes_between_members_as_percent_of_their_mean_size": 1.3}}}, {"quantity": "the threshold at 0 K of dissociative attachment, with the electron on what remains, in eV", "methods_and_checks": ["A threshold is the least energy that an electron has to bring for the parts at rest, with no barrier or resonance calculated, and a negative one means that the step gives out energy. Single points in PySCF, in a triple-zeta basis with diffuse functions (quadruple zeta for CCSD(T)), on ωB97X-D3(BJ) structures, with a shared spin–orbit shift and, unless the value is vertical, zero-point energy. A member may never have been made. Each ion has the lowest form that any start reached. Other isomers weren't searched for, and may lie lower. Thresholds of attachment aren't checked against measurements."], "members": [{"member": "e⁻ + GaH3 → GaH2⁻ + H", "ωB97M-V": 2.22, "PBE0-D3(BJ)": 2.16, "r²SCAN-D4": 2.21, "B2GP-PLYP-D3(BJ)": 2.28, "CCSD(T)": 2.25}, {"member": "e⁻ + GaH2F → GaHF⁻ + H", "ωB97M-V": 1.58, "PBE0-D3(BJ)": 1.55, "r²SCAN-D4": 1.61, "B2GP-PLYP-D3(BJ)": 1.63, "CCSD(T)": 1.65}, {"member": "e⁻ + GaHF2 → GaF2⁻ + H", "ωB97M-V": 0.45, "PBE0-D3(BJ)": 0.46, "r²SCAN-D4": 0.51, "B2GP-PLYP-D3(BJ)": 0.5, "CCSD(T)": 0.56}], "agreement": {"margin": 0.05, "all methods": {"on_each_member's_sign": {"agree": 3, "disagree": 0}, "on_each_pair's_order": {"agree": 3, "disagree": 0}}, "PBE0-D3(BJ) against ωB97M-V": {"on_each_member's_sign": {"agree": 3, "disagree": 0}, "on_each_pair's_order": {"agree": 3, "disagree": 0}, "mean_difference": -0.0267, "mean_absolute_difference_as_percent_of_the_mean_size": 2.4, "mean_absolute_difference_in_changes_between_members_as_percent_of_their_mean_size": 4.0}, "r²SCAN-D4 against ωB97M-V": {"on_each_member's_sign": {"agree": 3, "disagree": 0}, "on_each_pair's_order": {"agree": 3, "disagree": 0}, "mean_difference": 0.0267, "mean_absolute_difference_as_percent_of_the_mean_size": 2.4, "mean_absolute_difference_in_changes_between_members_as_percent_of_their_mean_size": 4.0}, "B2GP-PLYP-D3(BJ) against ωB97M-V": {"on_each_member's_sign": {"agree": 3, "disagree": 0}, "on_each_pair's_order": {"agree": 3, "disagree": 0}, "mean_difference": 0.0533, "mean_absolute_difference_as_percent_of_the_mean_size": 3.8, "mean_absolute_difference_in_changes_between_members_as_percent_of_their_mean_size": 0.6}, "CCSD(T) against ωB97M-V": {"on_each_member's_sign": {"agree": 3, "disagree": 0}, "on_each_pair's_order": {"agree": 3, "disagree": 0}, "mean_difference": 0.07, "mean_absolute_difference_as_percent_of_the_mean_size": 4.9, "mean_absolute_difference_in_changes_between_members_as_percent_of_their_mean_size": 4.5}}}]}